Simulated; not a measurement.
{"formula": "Sb2O3", "space_group": "Pccn", "property": "point defect", "of": {"defect": "S on O's site", "site": ["O", "8e", 0.152, 0.0592, 0.8567]}, "method": {"name": "HSE06 supercell at one k-point, with the atoms held where r²SCAN left them after a search in PBEsol, and corrected for its size", "program": "VASP 6.6.1, with our DFT code for the band gap and the permittivities, and pydefect 0.10.1 for the correction"}, "notes": ["Charges from +2 to −2 were calculated, in a supercell of 80 atoms whose images lie 10.9 Å apart. There, at one mean-value k-point, away from Γ, VASP relaxed 20 defect structures with PBEsol, and then, with r²SCAN, the best at each charge that the defect held. A relaxation stops, often at its first step in the second functional, once it is predicted to gain under 4 meV more in the first or 8 meV in the second, and that gain is counted. One that runs out of steps may have up to 50 meV left. The size correction (after Kumagai and Oba) uses a static permittivity taken as 13 to over 200 by axis. In our DFT code's perturbation theory with r²SCAN a polar vibration is too near zero in frequency to fix the permittivity, and that vibration is taken as real and very soft. Of two sites it is on the one that is lowest at a charge of 0, by 0.72 eV in PBEsol. Its other charges were started only there, and on another site its levels may differ.", "VASP then ran HSE06 on six of the defect's structures and on the perfect cell, with the atoms held. Those are the states that were stable in r²SCAN or might become so, and the hybrid hasn't tested any other charge. The valence-band top is the perfect cell's highest level, moved by r²SCAN's step from its k-point to the true top, and the gap of 3.2 eV is HSE06's by our DFT code. These values leave out spin–orbit coupling, which hardly changes the ground state's gap.", "An electron that might trap itself beside it wasn't sought. Only the nearest neighbours are listed, so longer bonds may be left out.", "The remaining notes are on the crystal's structure and ground state.", "The gap in r²SCAN is typically 20 to 30% too narrow, by our tests."], "caution": "Some of these results are doubtful; see the notes after them.", "structure": {"cell": {"a": 5.029, "b": 12.519, "c": 5.438}, "sites": [["Sb", "8e", 0.0465, 0.1274, 0.1786], ["O", "4c", 0.25, 0.25, 0.0247], ["O", "8e", 0.152, 0.0592, 0.8567]], "relaxed_in": "r²SCAN", "starting_structure": "a measured one from the Crystallography Open Database"}, "values": {"host_band_gap_eV": 3.19, "stable_charges": null, "transition_levels": [{"charges": "+2/0", "above_valence_band_eV": null, "below_conduction_band_eV": null}, {"charges": "0/-2", "above_valence_band_eV": null, "below_conduction_band_eV": null}]}, "ground_state": {"method": "r²SCAN", "program": "our DFT code", "energy_above_hull_meV_per_atom": 0, "magnetic_order": "none"}, "notes_on_the_results": {"notes": ["The study in r²SCAN has these doubts. At a charge of +1 no opposite charge draws the hole, and the perfect crystal may trap one about as deeply, as it did in about half of our other such cases. So that charge's energy and levels aren't settled. At a charge of −2, but for the move of the conduction-band bottom to HSE06's, electrons are bound hardly more deeply than in the perfect crystal, if at all, and may lie on the host. So that charge isn't counted. Whether a charge more positive than 0 is stable isn't known, since that turns on an energy that this method can't give. Whether a charge more negative than 0 is stable isn't known, since that turns on an energy that this method can't give. The hybrid ran only on its structures, so a level beside a charge of +1 and −2 isn't settled here either.", "As the Fermi level rises through the gap, the defect's charge seems to go from +2 to 0, then −2. (+2/0) isn't settled, and came out 0.66 eV above the valence-band top and 2.53 eV below the conduction-band bottom. It takes more than one electron at once (negative U), and there the charge +1 lies 0.30 eV higher. (0/−2) isn't settled, and came out 2.85 eV above the valence-band top and 0.35 eV below the conduction-band bottom. It takes more than one electron at once (negative U), and there the charge −1 lies 0.23 eV higher.", "Counting from the valence-band top, the study from r²SCAN's energies, in the same gap, has (+2/+1) at 0.55 eV; (+1/0) at 0.60 eV; (0/−2) at 2.71 eV. That study's energy at a charge of +1 isn't plain r²SCAN's, whose self-interaction tends to spread a carrier. The trapped hole's energy is taken from its orbital, as calculated in the same structure without that carrier. Not all of that study's levels are settled.", "At a charge of 0, it has 3 Sb at 2.41 to 2.82 Å and 2 O at 2.92 Å, where O had 3 Sb at 1.99 to 2.55 Å and 2 O at 2.60 to 2.64 Å, and lies 0.4 Å off the site. At a charge of −2, it has 3 Sb at 2.38 to 2.80 Å, where O had 3 Sb at 1.99 to 2.55 Å, and lies 0.5 Å off the site, and one Sb atom has moved 0.9 Å away from the defect's site. At a charge of +2, it has 1 O at 1.70 Å, where O had 2 Sb at 1.99 to 2.02 Å (of which 2 Sb are now 2.43 to 2.82 Å away), and lies 0.6 Å off the site, and one O atom has moved 0.9 Å towards the defect's site.", "At a charge of +2, HSE06 leaves a force of 0.7 eV/Å, net of any in the perfect cell, on an atom, so that state might gain up to some tenths of an eV by relaxing. With self-interaction taken out, the study in r²SCAN traps a hole 0.60 eV from the valence-band top, at a charge of +1. Methods can differ by half an eV or more on such a carrier, even on one structure.", "HSE06 often makes so wide a gap too narrow, by a few tenths of an eV or, in the widest, by over 2 eV, so levels may lie further from one edge or both than is given, and one just inside the true gap may be missed.", "Another form of this crystal is 2 meV per atom lower, so this one may be unstable to a distortion that this supercell can't hold."], "on_the_method": {"known_error": "This sort of defect wasn't checked systematically, but donors' levels deeper than 0.1 eV were 0.3 eV from measured ones on average, and anion vacancies' 0.5 eV."}}, "run_times": {"this_property": ["Our DFT code, r²SCAN single point, 2 runs (20 atoms): 15 s (36 k-points) and 28 s (120 k-points) on 4 vCPUs (AMD EPYC).", "Our DFT code, HSE06 single point (20 atoms, 36 k-points): 77 s on 16 vCPUs (AMD EPYC).", "Our DFT code, r²SCAN single point with band energies (20 atoms, 64 k-points, bands at 4 k-points): 23 s on 4 vCPUs (AMD EPYC).", "Our DFT code, r²SCAN DFPT Γ-point phonons, permittivity and Born charges with their ground state (20 atoms, 48 k-points, further k-points of its own for the field's response): 67 s on 16 vCPUs (AMD EPYC).", "Our DFT code, r²SCAN DFPT Γ-point phonons with their ground state (20 atoms, 160 k-points): 1.9 min on 16 vCPUs (AMD EPYC).", "pydefect, finite-size charge corrections, 29 runs: 3 to 9 s each on 4 vCPUs, summing to 1.9 min.", "Its runs, timed or not, include those on the perfect crystal, and the semilocal search for the defect's structures."]}}